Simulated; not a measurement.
{"formula": "SrLaZn3", "space_group": "Cmcm", "property": "magnetic ground state among collinear orders", "method": {"name": "r²SCAN", "program": "dft", "known_error": "On metals with no moment on V to Ni or in an f shell in our tests, it told rightly whether a magnet has a net moment or is an antiferromagnet in 4 of 7, gave moments to 7 of 18 that have no magnetic order, and made weak magnets' moments several times too large. Its competing phases and elements may have used any of our builds. Put on one zero, their energies agreed within 0.13 meV per atom in nine of ten, but about one magnetic run in fifty ended in another state."}, "notes": ["The moments are spins alone, and a site's is that within a sphere whose radius is about 0.4 of its atom's shortest bond."], "caution": "Some of these results are doubtful; see the notes after them.", "structure": {"cell": {"a": 4.114, "b": 27.494, "c": 4.569}, "sites": [["Sr", "4c", 0, 0.071, 0.25], ["La", "4c", 0, 0.7938, 0.25], ["Zn", "4c", 0, 0.3811, 0.25], ["Zn", "4c", 0, 0.4759, 0.25], ["Zn", "4c", 0, 0.6695, 0.25]], "relaxed_in": "r²SCAN", "starting_structure": "a calculated one from the Alexandria database"}, "values": {"magnetic_order": "antiferromagnetic", "kind_of_order_is_decided_in_this_method": true, "net_moment_μB_per_formula_unit": 0.0, "site_moments_μB": {"Sr": [0.01, -0.01]}, "list_of_orders": [{"order": "spins opposed in half of the La–La pairs at 3.91 Å and all at 4.15 Å", "energy_meV_per_magnetic_atom": -1.2}, {"order": "parallel spins", "energy_meV_per_magnetic_atom": 0}, {"order": "an opposed order", "energy_meV_per_magnetic_atom": 0.8}]}, "ground_state": {"method": "r²SCAN", "program": "dft", "energy_above_hull_meV_per_atom": 59}, "notes_on_the_results": {"notes": ["By their coarse meshes of k-points, the list's energies can be several meV off.", "Spins are opposed in all of the Sr–Sr pairs at 4.11 Å and in half at 4.52 Å. Each spin is spread over several atoms or lies between them. The spin density's absolute value adds up to 0.43 μB per formula unit, and the moments within atomic spheres, without their signs, to 0.01. The state that counts as parallel spins has a net moment of 0.26 μB per formula unit, though part of that state's own spin density is opposed, so that its absolute value adds up to 0.53. DFT often gives a metal weak moments that the real one lacks, so this one's may not be real.", "This is the lowest state found from ten collinear starts. The list's distances and energies, per Sr, are from rougher runs with fewer k-points, on the structure relaxed from parallel spins. The order that ends lowest has all of Sr–Sr at 4.15 Å opposed. With the two compared states relaxed and with the full k-points, this state lies 8.0 meV per Sr below parallel spins. Most of the moment lies outside the spheres of the atoms that count as magnetic, so these energies aren't couplings between those atoms' spins. The list leaves out the starts that lost their opposed spins, or that were compared only on other k-points, and some higher states. With the full k-points, the start that is lowest in the list ends 5.8 meV per Sr above this order, before either is relaxed.", "In its magnetic order, a distortion strains the crystal by up to 0.2%, which is averaged out in the structure that is given."]}}